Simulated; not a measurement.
{"formula": "Sr2AgAu3Al4", "space_group": "P-4m2", "property": "plasma frequency and Fermi velocity", "method": {"name": "r²SCAN", "program": "The DFT code and BoltzTraP2 26.3.1", "known_error": "In our tests on 28 metals, its plasma frequencies missed the measured ones by 13% in the median and were mostly too high, most of all in the magnets Fe and FeSn, at 1.7 and 2.6 times the measured."}, "notes": ["BoltzTraP2 interpolated the bands from 654 irreducible k-points. The sums over the Fermi surface are at 300 K, without spin–orbit coupling. The plasma frequency is Drude's, unscreened. All electrons are taken to have one mean free path λ, which isn't calculated. Correlations that make electrons heavier are left out."], "values": {"plasma_frequency_eV": 4.78, "rms_fermi_velocity_1e5_m_per_s": 6.56, "resistivity_times_mean_free_path_1e-16_ohm_m2": 14.5, "lowest_plasma_frequency_eV": 3.02, "highest_plasma_frequency_eV": 5.45, "resistivity_times_mean_free_path_along_best_axis_1e-16_ohm_m2": 11.1, "resistivity_times_mean_free_path_along_worst_axis_1e-16_ohm_m2": 37.3}, "structure": {"cell": {"a": 4.479, "c": 10.627}, "sites": [["Sr", "2g", 0, 0.5, 0.2504], ["Ag", "1a", 0, 0, 0], ["Au", "1b", 0.5, 0.5, 0], ["Au", "2g", 0, 0.5, 0.6288], ["Al", "1c", 0.5, 0.5, 0.5], ["Al", "1d", 0, 0, 0.5], ["Al", "2g", 0, 0.5, 0.8726]], "relaxed_in": "r²SCAN", "starting_structure": "a calculated one from the Alexandria database"}, "ground_state": {"method": "r²SCAN", "program": "dft", "energy_above_hull_meV_per_atom": 2, "magnetic_order": "none"}, "notes_on_the_results": {"notes": ["The plasma frequency is 5.45 eV in the ab plane and 3.02 along c, with a root mean square of 4.78. On their own k-mesh, these sums have 0.43 states per eV and atom at the Fermi level.", "The resistivity times λ is 11.1 × 10⁻¹⁶ Ω m² in the ab plane and 37.3 along c, with a harmonic mean of 14.5."]}, "run_times": {"this_property": ["r²SCAN single point with band energies (10 atoms, 216 k-points, bands at 50 k-points): 28 s on 4 vCPUs (AMD EPYC).", "r²SCAN single point with band energies, 6 runs (10 atoms, 216 k-points): from 15 s (bands at 105 k-points) to 37 s (bands at 654 k-points) on 16 vCPUs (AMD EPYC), summing to 2.9 min.", "BoltzTraP2, band interpolation and Boltzmann transport, 4 runs (10 atoms, 8 bands): from 5 s (50 irreducible k-points) to 8 s (654 irreducible k-points) on 4 vCPUs (Intel Xeon), summing to 26 s.", "Together these used 49 vCPU-minutes."]}}